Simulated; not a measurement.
{"material": "amorphous Zr₇₅Hf₁₉Al₆ oxide", "family": "amorphous high-κ oxides", "design": {"base": "Zr", "second": "Hf", "second_percent": 19, "third": "Al", "third_percent": 6, "fourth": null, "fourth_percent": 0, "nitrogen": 0}, "nominal_atomic_percent": {"Al": 2.02, "Hf": 6.4, "O": 66.33, "Zr": 25.25}, "method": "One cell of this glass, which learned potentials quenched from the melt and DFT then relaxed. One cell's values scatter about the glass's. Springs kept the hot anions from pairing. So fast a quench leaves more disorder than a real glass has, and the composition may really crystallise or unmix. VASP then calculated the cells in r²SCAN+rVV10 at one k-point, without spin. A cell counts as relaxed if no force is over 0.15 eV/Å. A learned potential proposes how the ions follow a strain or a field, and directions in which it slides are pinned. That can leave one cell's modulus a fifth too high. The moduli are Voigt's averages, an upper bound. Neighbours are counted within 1.32 times the cation's usual distance to its three nearest anions, and their means are over the cations. The mean bond length averages each kind of bond's median. The formation energy is from the elements' crystals and molecules, whose runs had their own cutoff and k-meshes, with no correction. The electrons' responses are plain r²SCAN's. The spectrum is of independent electrons on a finer mesh, with the empty bands raised by HSE06's shift. Tauc's line is fitted where α is 30,000 to 200,000 per cm, and no gap is given where it ends well below the cells' lowest transitions. The index is at 633 nm, from ε∞ in a finite field, with that spectrum's dispersion.", "check_against_measurements": {"summary": "Against measurements on dense films and bulk glasses of oxides and oxynitrides, this method's mean error, and its root-mean-square error in a change, were: density 1% low and 5% (45 cases); Young's modulus 18% low and 21% (29 cases); index 1% high and 3% (34 cases); dielectric constant κ 3% low and 37% (76 cases); Tauc gap 13% low and 23% (31 cases, and 1 with no value). Over amorphous materials of all sorts, they were 1% high and 2% for 50 bond lengths, and 1% high and 13% for 53 coordination numbers. No formation energy or thermal conductivity was compared.", "properties": {"density": {"bar": "met", "least_change_taken_as_resolved": "12%"}, "Young's modulus": {"bar": "missed, with an error in a change of 21% (23% among films), against a bar of 11% and 64% for predicting no change", "least_change_taken_as_resolved": "26%"}, "refractive index": {"bar": "missed, with an error in a change of 4.1% among films, against a bar of 3.5% and 19% for predicting no change", "least_change_taken_as_resolved": "7%"}, "dielectric constant κ": {"bar": "missed, with an error in a change of 37% (45% among films), against a bar of 15% and 90% for predicting no change", "least_change_taken_as_resolved": "57%"}, "Tauc gap": {"bar": "missed, with an error in a change of 23%, against a bar of 9% and 39% for predicting no change", "least_change_taken_as_resolved": "26%"}, "mean bond length": {"bar": "missed, with an error in a change of 2.7% among films, against a bar of 2% and 22% for predicting no change", "least_change_taken_as_resolved": "4%"}, "mean coordination number": {"bar": "missed, with an error in a change of 13% (15% among films), against a bar of 10% and 69% for predicting no change", "least_change_taken_as_resolved": "17%"}}}, "known_limit": "In the comparison with measurements, five of nine films with much La or Zr had a calculated κ of 1.6 to 1.8 times the measured one, though two of LaLuO₃ had a third too little. So a rise in κ that comes from adding either may not be real.", "atoms_in_the_cell": {"Al": 2, "Hf": 7, "O": 67, "Zr": 25}, "density_g_per_cm3": 6.453, "youngs_modulus_gpa": 166.373, "mean_coordination": 6.735, "mean_bond_length_angstrom": 2.128, "formation_energy_ev_per_atom": -3.67, "static_dielectric_constant": 22.692, "refractive_index": 2.186, "tauc_gap_ev": 5.147, "bulk_modulus_gpa": 154.78, "shear_modulus_gpa": 62.979, "electronic_dielectric_constant": 4.621, "hse06_gap_between_levels_at_gamma_ev": 5.071, "failures": [], "structure_from_the_learned_potential": {"cubic_cell_side_angstrom": 10.638, "positions_angstrom": {"Al": [[7.753, 9.391, 9.071], [0.704, 8.825, 9.873]], "Hf": [[3.54, 2.125, 2.476], [9.203, 7.361, 0.657], [7.742, 8.227, 3.673], [5.678, 9.326, 7.098], [8.603, 5.445, 8.206], [4.496, 4.67, 0.128], [9.4, 0.436, 10.422]], "O": [[7.901, 7.665, 9.72], [4.715, 8.89, 0.86], [3.95, 2.757, 4.686], [9.914, 6.825, 7.526], [2.788, 0.934, 1.054], [7.691, 9.022, 7.303], [1.402, 8.434, 2.902], [6.522, 4.264, 0.756], [1.884, 3.983, 5.682], [2.971, 6.335, 10.323], [3.779, 9.484, 5.908], [2.238, 4.984, 8.101], [8.72, 5.485, 10.219], [0.123, 0.593, 3.566], [5.957, 0.192, 5.57], [5.208, 1.108, 3.024], [10.157, 5.69, 1.6], [4.81, 5.978, 3.891], [9.561, 9.489, 9.058], [8.813, 9.417, 4.862], [10.2, 2.575, 5.109], [0.047, 3.685, 10.633], [1.042, 9.219, 8.178], [4.488, 3.422, 9.11], [5.477, 1.163, 0.091], [2.267, 7.277, 6.791], [2.504, 0.751, 9.222], [0.275, 1.18, 0.968], [5.214, 7.334, 7.197], [7.801, 0.789, 8.822], [2.367, 1.709, 6.707], [7.491, 5.306, 6.546], [5.964, 9.182, 9.276], [2.005, 5.937, 2.102], [7.628, 1.445, 3.457], [8.319, 4.209, 2.772], [8.284, 1.91, 0.759], [6.094, 8.3, 5.045], [4.862, 6.355, 1.374], [4.46, 3.942, 2.265], [2.72, 0.461, 3.612], [7.752, 3.38, 8.667], [9.466, 7.898, 2.662], [7.89, 2.406, 5.894], [3.566, 8.828, 8.604], [5.327, 6.077, 9.445], [6.423, 4.061, 4.417], [5.398, 2.64, 6.899], [7.317, 7.01, 1.631], [3.746, 8.375, 3.451], [10.496, 1.602, 9.066], [2.63, 3.702, 0.358], [2.222, 9.098, 0.345], [10.385, 9.394, 0.713], [1.938, 3.13, 3.186], [7.779, 9.963, 0.449], [9.576, 0.447, 6.689], [10.187, 5.31, 4.74], [4.836, 0.408, 8.131], [9.94, 4.201, 7.361], [7.507, 6.283, 4.172], [6.556, 9.588, 2.802], [1.207, 10.022, 5.815], [0.353, 7.109, 10.202], [0.184, 7.714, 5.321], [4.203, 5.114, 6.214], [1.987, 6.274, 4.566]], "Zr": [[3.222, 4.713, 4.118], [1.19, 5.34, 0.285], [1.468, 1.948, 4.831], [0.815, 5.769, 6.442], [4.108, 10.252, 10.069], [9.073, 0.809, 4.685], [4.913, 9.883, 4.048], [5.883, 6.23, 5.629], [0.267, 6.606, 3.329], [6.064, 7.531, 0.015], [3.466, 3.469, 7.121], [5.958, 2.156, 4.974], [1.242, 10.374, 2.095], [2.516, 10.375, 7.398], [6.835, 0.701, 1.637], [6.323, 5.226, 2.617], [3.157, 7.668, 1.597], [1.481, 2.114, 10.339], [3.54, 6.73, 8.255], [8.712, 3.929, 0.837], [8.509, 4.211, 4.895], [2.177, 8.403, 4.987], [9.171, 2.217, 7.643], [6.059, 2.058, 8.775], [9.923, 9.031, 6.836]]}}, "structure_relaxed_by_dft": {"cubic_cell_side_angstrom": 10.621, "positions_angstrom": {"Al": [[7.739, 9.39, 9.076], [0.709, 8.81, 9.829]], "Hf": [[3.562, 2.08, 2.451], [9.197, 7.36, 0.654], [7.731, 8.2, 3.675], [5.664, 9.339, 7.113], [8.574, 5.448, 8.199], [4.479, 4.668, 0.141], [9.392, 0.445, 10.403]], "O": [[7.89, 7.655, 9.699], [4.7, 8.885, 0.89], [3.944, 2.813, 4.623], [9.886, 6.822, 7.508], [2.783, 0.912, 1.031], [7.683, 9.037, 7.304], [1.421, 8.401, 2.851], [6.524, 4.261, 0.76], [1.914, 4.003, 5.625], [2.988, 6.309, 10.313], [3.791, 9.464, 5.9], [2.144, 4.96, 8.114], [8.729, 5.494, 10.204], [0.098, 0.55, 3.546], [5.956, 0.186, 5.566], [5.209, 1.08, 3.042], [10.16, 5.699, 1.589], [4.744, 5.839, 3.96], [9.549, 9.473, 9.038], [8.778, 9.394, 4.88], [10.182, 2.582, 5.044], [0.034, 3.678, 10.594], [1.038, 9.214, 8.137], [4.468, 3.417, 9.119], [5.456, 1.17, 0.116], [2.273, 7.27, 6.781], [2.499, 0.759, 9.189], [0.277, 1.184, 0.959], [5.28, 7.363, 7.222], [7.792, 0.8, 8.816], [2.369, 1.715, 6.673], [7.485, 5.306, 6.527], [5.956, 9.191, 9.291], [2.042, 5.853, 2.134], [7.621, 1.453, 3.443], [8.323, 4.203, 2.772], [8.273, 1.901, 0.759], [6.083, 8.271, 5.026], [4.867, 6.351, 1.418], [4.452, 3.904, 2.198], [2.722, 0.434, 3.589], [7.723, 3.401, 8.676], [9.46, 7.916, 2.661], [7.877, 2.385, 5.899], [3.588, 8.822, 8.557], [5.348, 6.079, 9.465], [6.44, 4.031, 4.418], [5.363, 2.644, 6.893], [7.324, 6.997, 1.639], [3.757, 8.318, 3.459], [10.481, 1.599, 9.044], [2.611, 3.705, 0.343], [2.226, 9.074, 0.308], [10.377, 9.379, 0.698], [1.904, 3.04, 3.114], [7.778, 9.928, 0.447], [9.576, 0.464, 6.679], [10.169, 5.326, 4.73], [4.827, 0.427, 8.126], [9.898, 4.194, 7.329], [7.477, 6.26, 4.163], [6.566, 9.557, 2.785], [1.235, 10.066, 5.76], [0.362, 7.1, 10.172], [0.181, 7.738, 5.309], [4.259, 5.217, 6.545], [1.974, 6.292, 4.566]], "Zr": [[3.066, 4.697, 3.938], [1.179, 5.32, 0.258], [1.46, 1.891, 4.815], [0.811, 5.771, 6.441], [4.083, 10.23, 10.055], [9.045, 0.799, 4.684], [4.925, 9.828, 4.048], [5.864, 6.21, 5.655], [0.258, 6.616, 3.329], [6.065, 7.534, 0.039], [3.434, 3.493, 7.119], [5.927, 2.156, 4.983], [1.228, 10.353, 2.076], [2.517, 10.369, 7.373], [6.825, 0.696, 1.639], [6.306, 5.201, 2.632], [3.154, 7.648, 1.586], [1.483, 2.117, 10.305], [3.58, 6.682, 8.199], [8.684, 3.927, 0.835], [8.515, 4.191, 4.884], [2.178, 8.401, 4.974], [9.135, 2.217, 7.645], [6.027, 2.076, 8.773], [9.873, 9.02, 6.834]]}}, "run_times": ["melt and quench on the learned potential PET-MAD-S 1.6 (with VASP's single points, to correct its pressure), 6 runs (98 to 101 atoms): 6,489 to 8,730 s each on 4 vCPUs (AMD EPYC).", "r²SCAN+rVV10 relaxation in VASP, 6 runs (98 to 101 atoms): 194 to 548 s each on 16 vCPUs (AMD EPYC, Intel Xeon).", "r²SCAN response to a field in VASP, 4 runs (98 to 101 atoms): 1,049 to 1,848 s each on 16 vCPUs (AMD EPYC, Intel Xeon).", "r²SCAN+rVV10 force constants in VASP, 4 runs (98 to 101 atoms): 303 to 694 s each on 16 vCPUs (AMD EPYC, Intel Xeon).", "r²SCAN+rVV10 elastic constants in VASP, 6 runs (98 to 101 atoms): 587 to 2,072 s each on 16 vCPUs (AMD EPYC, Intel Xeon).", "HSE06 levels in VASP, 4 runs (98 to 101 atoms): 265 to 450 s each on 16 vCPUs (AMD EPYC, Intel Xeon).", "r²SCAN optical spectrum in VASP, 4 runs (98 to 101 atoms): 324 to 689 s each on 16 vCPUs (AMD EPYC, Intel Xeon)."]}